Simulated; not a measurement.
{"formula": "AuScSnS3", "space_group": "Pnma", "property": "orbital make-up of the electronic states", "method": {"name": "r²SCAN, with Löwdin's projections of the states", "program": "our DFT code", "known_error": "In our tests on 61 crystals, our DFT code and VASP agreed within 0.05 eV on a centre and 1 point on a share nine times in ten, but another choice of orbitals often changes a share by 10 to 60% of itself, and typically moves a centre by 0.1 eV, or by 0.3 for an early metal's d and 0.7 for a metal's p."}, "notes": ["Our DFT code projects the states on free atoms' orbitals, made orthogonal by Löwdin's method, and our own script averages over energy, so counts and shares are approximate.", "A shell's centre is the mean energy of the middle 80% of its filled states, over all its element's atoms, and its marks are the means around their 10% and 90% points. Its count includes its share of the bonds, so a formally empty shell has one too.", "Energies are from the valence-band top, and states are counted down to −12 eV, or −17 for Sc 3d, Sn 5s, Sn 5p and S 3p. A shell may have gaps between its marks, so its centre is a mean and needn't be a level. Weight in a distant band can pull a mark far out, and the centre too.", "The shares of the highest filled and the lowest empty state are means over any states that are degenerate with them. Those within 0.3 eV can differ, since a flatter band nearby can outweigh that state.", "The rest of the states lies in shells that aren't named, such as most elements' outer s, or in no orbital, as between the atoms. Most metals' empty p shells aren't projected on, so their neighbours' counts and shares take in part of that weight.", "The d shell of Sc is wide enough to take in part of the neighbours' states, so its weight in the filled states can be too high.", "These states are calculated without spin–orbit coupling, which would split Au 5d and Sn 5p."], "caution": "The crystal's structure or ground state is in some doubt; see the notes after the results.", "structure": {"cell": {"a": 9.774, "b": 3.814, "c": 14.372}, "sites": [["Au", "4c", 0.1848, 0.25, 0.145], ["Sc", "4c", 0.1549, 0.25, 0.4577], ["Sn", "4c", 0.0329, 0.25, 0.7997], ["S", "4c", 0.0055, 0.25, 0.606], ["S", "4c", 0.1716, 0.25, 0.9852], ["S", "4c", 0.2785, 0.25, 0.2929]], "relaxed_in": "r²SCAN", "starting_structure": "a calculated one from the Open Quantum Materials Database"}, "values": {"filled_shells": {"Au 5d": {"electrons_per_atom": 9.5, "centre_eV": -4.33, "lower_mark_eV": -5.8, "upper_mark_eV": -2.3}, "Sc 3d": {"electrons_per_atom": 1.6, "centre_eV": null, "lower_mark_eV": null, "upper_mark_eV": -1.5}, "Sn 5s": {"electrons_per_atom": 1.8, "centre_eV": -6.11, "lower_mark_eV": -9.6, "upper_mark_eV": -0.8}, "Sn 5p": {"electrons_per_atom": 1.8, "centre_eV": null, "lower_mark_eV": null, "upper_mark_eV": -1.8}, "S 3p": {"electrons_per_atom": 4.7, "centre_eV": -3.32, "lower_mark_eV": -6.1, "upper_mark_eV": -1.5}}, "shares_within_0.3_eV_of_the_valence_band_top_percent": {"S 3p": 49, "Sn 5s": 22, "Au 5d": 13, "Sc 3d": 5, "Sn 5p": 3, "the rest": 7}, "shares_within_0.3_eV_of_the_conduction_band_bottom_percent": {"Sn 5p": 36, "Sc 3d": 20, "S 3p": 16, "Au 5d": 10, "Sn 5s": 1, "the rest": 17}, "shares_of_the_highest_filled_state_percent": {"S 3p": 51, "Sn 5s": 23, "Au 5d": 12, "Sc 3d": 5, "Sn 5p": 2, "the rest": 7}, "shares_of_the_lowest_empty_state_percent": {"Sn 5p": 37, "Sc 3d": 17, "S 3p": 16, "Au 5d": 12, "the rest": 19}}, "ground_state": {"method": "r²SCAN", "program": "our DFT code", "energy_above_hull_meV_per_atom": 31, "magnetic_order": "none"}, "notes_on_the_results": {"notes": ["Part of Sc 3d lies far down, among the s bands, which pull its lower mark down to −9.9 eV, and can pull its centre too, which comes out at −3.38 eV, so neither is given as a value.", "Part of Sn 5p lies far down, among the s bands, which pull its lower mark down to −12.4 eV, and can pull its centre too, which comes out at −4.87 eV, so neither is given as a value.", "The remaining notes are on the crystal's structure and ground state.", "In r²SCAN, a gap as narrow as this crystal's is often half the real one, or less."]}, "run_times": {"this_property": ["Our DFT code, r²SCAN single point with density of states (24 atoms, 72 k-points, 360-point k-mesh for the density of states): 37 s on 16 vCPUs (AMD EPYC)."]}}